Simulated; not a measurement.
{"property": "core-level binding energies and their shifts (XPS)", "surface": "Ir(111), with a quarter layer of O in fcc hollows (2×2)", "species": "TiI4 (titanium tetraiodide), adsorbed whole. Its Ti is bonded to 2 Ir and 1 O of the surface; 1 of its I is bonded to 1 Ir of the surface; 2 of its I are each bonded to 3 Ir of the surface. Within the slab 2 Ir–O bonds opened.", "structure_from": "r²SCAN+rVV10 in our DFT code relaxed it, after a search with a learned potential. It's the lowest structure found in which the adsorbate stays whole, but the search also met a lower product of a reaction. In that functional it lies at -4.35 eV from the clean slab and the free adsorbate.", "series": ["Core levels after adsorption of compounds of Ti on Ir(111), with a quarter layer of O in fcc hollows (2×2), changing the ligands"], "slab": "The slab was cut from the bulk crystal, with 4 atomic layers. The lowest 2 are held at the bulk's places. Here its cell has 64 Ir, 4 O, Ti and 4 I in all, on 1.02 nm², which makes 0.98 of the added species per nm².", "definition": "A binding energy is the energy that takes one electron out of that atom's core shell, with the other electrons relaxed and the nuclei held, as in the main line of an X-ray photoelectron spectrum (XPS). It counts from the Fermi level. For a shift from a gas, the clean face's work function is added. A shift is this line less the other, so that a positive one is a higher binding energy. Its initial-state part is the change in the depth of the shell's Kohn–Sham level without a hole, and its final-state part is the rest, which is negative where the hole is better screened. Satellites, multiplets and vibrations are left out.", "method": "Plane-wave PAW DFT in VASP 6.6.1, in r²SCAN, RPBE and PBEsol, all on that one structure, with a cutoff of 450 eV, real-space projectors, Gaussian smearing of 0.15 eV, a shifted 3×3 mesh, and the Coulomb kernel cut off across the vacuum. The PAW files are Ir, O, Ti_sv and I. Each energy is the difference of two self-consistent total energies, with and without the hole (ΔSCF). The hole is spherical and has no spin, and the rest of the core is frozen. The runs have no spin. The electron goes to the Fermi level. Our own classical correction, for a charge and its mirror image with the calculated dipole, takes out the repulsion of the hole's periodic images. Charges are Bader's, from critic2, and count the hole's own. They're only a rough guide to a shift, since a hole makes its atom's basin swell, and the border between two atoms of one element moves easily. So a species' gain of Bader electrons overstates what the hole draws from the slab, most of all where its atom is bonded to the surface. A bond here is a distance within about 0.4 Å of the sum of two covalent radii.", "scale": "The calculation gives only differences, so each functional is made to match one measured line of each element, which no shift depends on: Ti 2p3/2 at 453.8 eV from the Fermi level in titanium (as given by the X-Ray Data Booklet); I 3d5/2 at 627.56 eV in HI gas (as given by Beach, 1985); Ir 4f7/2 at 60.8 eV from the Fermi level in iridium (as given by the X-Ray Data Booklet); O 1s at 539.9 eV in H2O gas (as given by Ozaki et al., 2016).", "known_errors": "Our lab check was on faces of metals, clean and with atoms or small molecules. r²SCAN missed 19 measured shifts of the substrate's own top atoms by 0.07 eV on average, or 20% of their mean size (RPBE by 0.06 eV and PBEsol by 0.06 eV), and by 0.1 at most, and had the right sign in 15 of the 15 of 0.2 eV or more. It missed 34 binding energies by 0.20 eV on average, or 0.05% (RPBE by 0.26 eV and PBEsol by 0.27 eV), and by 0.7 at most. In a change of those from one species or surface to another it missed by 0.29 eV, or 23% of the changes' mean size. That met our own marks. It had no case like this one, with such a species on this sort of substrate, so these values' errors may be larger. A transition metal's own line in a compound is less sure: r²SCAN missed 6 measured shifts of Ti, Cr, Fe and Co between gases by 0.45 eV on average, or 18% (HSE06 by 0.30 eV). The scale of Ti is set in a metallic crystal, and carries over to other materials less well. On such scales r²SCAN's binding energies of gases were off from measurements by -0.1 to +0.1 eV for Sn, -1.2 to -0.3 eV for Ti, -1.1 to -0.3 eV for Cr, +0.3 to +0.4 eV for Fe and +0.2 to +0.9 eV for Co (at most 0.3%), and no other element was tested. A distance between such a line and another element's has that error too, and shifts between like compounds should be surer. On the molecules by which we chose the PAW files, r²SCAN's shifts differed on average from those of all-electron PySCF, whose whole core relaxes, by 0.09 eV for Ti (3%; 3 molecules; 0.10 eV in the final-state part alone), 0.05 eV for I (1%; 3 molecules; 0.32 eV in the final-state part alone) and 0.03 eV for O (2%; 8 molecules; 0.05 eV in the final-state part alone). No all-electron calculation has tested the frozen core of Ir. In tests on Al, Cu or Ru, a line moved by 0.02 eV on average and 0.07 at most with the holes twice as far apart, at the same coverage (6 holes, in PBEsol); by 0.01 eV on average and 0.02 at most with a finer k-mesh (6 holes, in PBEsol); by 0.04 eV on average and 0.14 at most with a cutoff of 600 eV and exact projectors (6 holes, in r²SCAN). At the top of a tall species the holes' distance moved one by 0.11 eV. No thicker slab of a metal was tested. No shift of a surface species from a free molecule was checked against measurements, and such a one also has the error of the face's vacuum level. The lines are for this coverage, and include the field of the species in the other cells. In three PBEsol tests outside metals, a quarter of the coverage moved a line by 0.14 to 0.37 eV, or 14 to 27% of the species' change to the vacuum level. A line also depends on its structure: bonds 0.02 Å shorter moved one molecule's Hf 4f by 0.22 eV.", "substrate": {"about": "Its own lines are of a hole in a supercell of 64 atoms of the bulk crystal, at the slab's calculated lattice. The scales' crystals have lattices of their own, so even a pure metal's line can differ a little from the one that sets its scale.", "binding_energy_eV": {"Ir 4f7/2": {"r²SCAN": 60.81, "RPBE": 60.81, "PBEsol": 60.81}}, "clean_face's_work_function_eV": {"r²SCAN": 5.71, "RPBE": 5.47, "PBEsol": 5.73}, "work_function_with_the_species_in_r²SCAN_eV": 5.56}, "lines": [{"line": "Ti 2p3/2", "atom": "Ti1", "which_is": "Ti in TiI4, bonded to 4 I, and to O and 2 Ir of the surface", "atoms_like_it_with_itself": 1, "bond_lengths_ang": {"I": [2.67, 2.79, 2.8, 2.97], "surface O": [1.73], "surface Ir": [2.83, 2.84]}, "height_over_the_clean_face's_outermost_heavy_atom_ang": 1.2, "doubt": "So cases with and without spin compare poorly.", "binding_energy_eV": {"RPBE": 454.71, "PBEsol": 454.68}, "shifts": [{"from": "free TiI4's Ti bonded to 4 I", "eV": {"RPBE": -2.6, "PBEsol": -2.4}, "initial-state_part_in_r²SCAN_eV": -0.37, "final-state_part_in_r²SCAN_eV": -2.27}], "in_r²SCAN": {"bader_charge_without_and_with_the_hole_e": [1.74, 1.39], "species'_gain_of_bader_electrons_with_the_hole": 1.18, "correction_for_the_hole's_images_already_included_eV": 0.0}}, {"line": "I 3d5/2", "atom": "I2", "which_is": "I in TiI4, bonded to Ti, and to 3 Ir of the surface", "atoms_like_it_with_itself": 2, "bond_lengths_ang": {"Ti": [2.79], "surface Ir": [2.77, 2.8, 2.96]}, "height_over_the_clean_face's_outermost_heavy_atom_ang": 1.1, "binding_energy_eV": {"r²SCAN": 619.71, "RPBE": 619.79, "PBEsol": 619.81}, "shifts": [{"from": "free TiI4's I bonded to Ti", "eV": {"r²SCAN": -0.73, "RPBE": -0.81, "PBEsol": -0.63}, "initial-state_part_in_r²SCAN_eV": 1.91}], "in_r²SCAN": {"bader_charge_without_and_with_the_hole_e": [-0.03, 0.14], "species'_gain_of_bader_electrons_with_the_hole": 0.88, "correction_for_the_hole's_images_already_included_eV": 0.0}}, {"line": "I 3d5/2", "atom": "I3", "which_is": "I in TiI4, bonded to Ti, and to Ir of the surface", "atoms_like_it_with_itself": 1, "bond_lengths_ang": {"Ti": [2.97], "surface Ir": [2.65]}, "height_over_the_clean_face's_outermost_heavy_atom_ang": 1.5, "binding_energy_eV": {"r²SCAN": 618.77, "RPBE": 618.9, "PBEsol": 618.92}, "shifts": [{"from": "free TiI4's I bonded to Ti", "eV": {"r²SCAN": -1.67, "RPBE": -1.71, "PBEsol": -1.52}, "initial-state_part_in_r²SCAN_eV": 0.54, "final-state_part_in_r²SCAN_eV": -2.21}], "in_r²SCAN": {"bader_charge_without_and_with_the_hole_e": [-0.22, 0.11], "species'_gain_of_bader_electrons_with_the_hole": 0.8, "correction_for_the_hole's_images_already_included_eV": -0.01}}, {"line": "I 3d5/2", "atom": "I4", "which_is": "I in TiI4, bonded to Ti", "atoms_like_it_with_itself": 1, "bond_lengths_ang": {"Ti": [2.67]}, "height_over_the_clean_face's_outermost_heavy_atom_ang": 3.8, "binding_energy_eV": {"r²SCAN": 618.32, "RPBE": 618.5, "PBEsol": 618.5}, "shifts": [{"from": "free TiI4's I bonded to Ti", "eV": {"r²SCAN": -2.12, "RPBE": -2.11, "PBEsol": -1.94}, "initial-state_part_in_r²SCAN_eV": -0.31, "final-state_part_in_r²SCAN_eV": -1.81}], "in_r²SCAN": {"bader_charge_without_and_with_the_hole_e": [-0.49, 0.03], "species'_gain_of_bader_electrons_with_the_hole": 0.85, "correction_for_the_hole's_images_already_included_eV": -0.11}}, {"line": "Ir 4f7/2", "atom": "Ir5", "which_is": "surface Ir bonded to 9 Ir, and to Ti and I of the species", "atoms_like_it_with_itself": 2, "bond_lengths_ang": {"Ir": "2.63 to 2.77", "species Ti": [2.83], "species I": [2.96]}, "height_over_the_clean_face's_outermost_heavy_atom_ang": -1.2, "binding_energy_eV": {"r²SCAN": 60.39, "RPBE": 60.41, "PBEsol": 60.42}, "shifts": [{"from": "the substrate's own line", "eV": {"r²SCAN": -0.42, "RPBE": -0.4, "PBEsol": -0.39}, "initial-state_part_in_r²SCAN_eV": -0.44, "final-state_part_in_r²SCAN_eV": 0.02}], "in_r²SCAN": {"bader_charge_without_and_with_the_hole_e": [-0.16, -0.3], "correction_for_the_hole's_images_already_included_eV": 0.0}}, {"line": "O 1s", "atom": "O6", "which_is": "surface O bonded to Ir, and to Ti of the species", "atoms_like_it_with_itself": 1, "bond_lengths_ang": {"Ir": [2.02], "species Ti": [1.73]}, "height_over_the_clean_face's_outermost_heavy_atom_ang": 0.8, "binding_energy_eV": {"r²SCAN": 529.41, "RPBE": 529.51, "PBEsol": 529.71}, "in_r²SCAN": {"bader_charge_without_and_with_the_hole_e": [-0.9, -0.65], "correction_for_the_hole's_images_already_included_eV": 0.0}}, {"line": "Ir 4f7/2", "atom": "Ir7", "which_is": "surface Ir bonded to 9 Ir, and to I of the species", "atoms_like_it_with_itself": 3, "bond_lengths_ang": {"Ir": "2.67 to 2.78", "species I": [2.76]}, "height_over_the_clean_face's_outermost_heavy_atom_ang": -1.2, "binding_energy_eV": {"r²SCAN": 60.26, "RPBE": 60.28, "PBEsol": 60.29}, "shifts": [{"from": "the substrate's own line", "eV": {"r²SCAN": -0.55, "RPBE": -0.53, "PBEsol": -0.51}, "initial-state_part_in_r²SCAN_eV": -0.56, "final-state_part_in_r²SCAN_eV": 0.01}], "in_r²SCAN": {"bader_charge_without_and_with_the_hole_e": [-0.05, -0.2], "range_of_the_like_atoms'_initial-state_shifts_from_this_one_eV": [0.0, 0.11], "correction_for_the_hole's_images_already_included_eV": 0.0}}, {"line": "Ir 4f7/2", "atom": "Ir8", "which_is": "surface Ir bonded to O and 9 Ir, and to I of the species", "atoms_like_it_with_itself": 2, "bond_lengths_ang": {"O": [2.02], "Ir": "2.58 to 2.97", "species I": [2.8]}, "height_over_the_clean_face's_outermost_heavy_atom_ang": -1.2, "binding_energy_eV": {"r²SCAN": 60.71, "RPBE": 60.71, "PBEsol": 60.71}, "shifts": [{"from": "the substrate's own line", "eV": {"r²SCAN": -0.1, "RPBE": -0.1, "PBEsol": -0.1}, "initial-state_part_in_r²SCAN_eV": -0.13, "final-state_part_in_r²SCAN_eV": 0.03}], "in_r²SCAN": {"bader_charge_without_and_with_the_hole_e": [0.21, 0.05], "correction_for_the_hole's_images_already_included_eV": 0.0}}], "agreement_of_the_functionals": {"shifts_whose_sign_they_agree_on": 6, "shifts_whose_sign_they_disagree_on": 0, "other_shifts_within_0.1_eV_of_zero_in_one_or_more": 1, "their_mean_span": "0.12 eV, or 10% of the shifts' mean size"}, "clean_face's_top_atoms'_binding_energies_in_r²SCAN_eV": ["O bonded to 3 Ir, 0.0 Å deep: 530.22", "Ir bonded to O and 9 Ir, 1.2 Å deep: 60.71", "Ir bonded to 9 Ir, 1.3 Å deep: 60.08", "Ir bonded to 12 Ir, 3.4 Å deep: 60.88"], "structure": {"about": "In Å, with z along the outward normal. The atoms with lines are numbered, and the rest of the species and the slab's nearest atoms follow.", "cell_ang": [[10.844, 0.0, 0.0], [-5.422, 9.391, 0.0], [0.0, 0.0, 22.0]], "atoms": ["Ti1 0.00 0.00 0.00", "I2 1.60 -2.28 -0.03", "I3 -2.57 -1.46 0.30", "I4 0.08 0.07 2.67", "Ir5 0.03 -1.50 -2.40", "O6 1.45 0.85 -0.38", "Ir7 0.08 3.19 -2.41", "Ir8 1.29 -3.84 -2.34", "I -1.18 2.54 -0.04", "Ir 1.47 0.86 -2.40", "O 2.84 -4.61 -1.30", "Ir -1.28 -3.87 -2.40", "Ir -1.27 -0.73 -4.56", "Ir -1.29 0.80 -2.41", "Ir -2.64 -1.51 -2.35", "Ir 1.41 3.95 -4.60", "Ir 0.07 -3.10 -4.62", "Ir 0.08 1.62 -4.59", "Ir 0.05 -6.22 -2.43", "Ir -1.27 3.97 -4.61", "Ir 1.39 5.55 -2.38", "Ir 1.43 -0.73 -4.59", "Ir -1.16 5.60 -2.40", "Ir 1.46 -5.41 -4.55", "Ir 2.81 3.16 -2.39", "Ir 2.79 -1.51 -2.41", "Ir -2.69 3.06 -2.35", "Ir 2.79 -3.07 -4.61", "Ir 4.13 0.87 -2.39", "O 2.76 4.75 -1.11", "O 5.48 0.04 -1.12"]}, "run_times": ["the ground state of a slab in VASP, in PBEsol and then RPBE and then r²SCAN (73 atoms): 2,354 s on 16 vCPUs (AMD EPYC).", "a core hole of a slab in VASP, in PBEsol and then RPBE and then r²SCAN, 8 runs (73 atoms): 2,172 to 4,307 s each on 16 vCPUs (AMD EPYC, Intel Xeon)."]}